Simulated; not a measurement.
{"formula": "ErRu2Si2", "space_group": "I4/mmm", "property": "relaxed structure and formation energy", "method": {"name": "r²SCAN", "program": "our DFT code", "known_error": "On compounds of trivalent lanthanides with 4f in the core in our tests, it missed measured volumes by 1.5% and five formation enthalpies by 0.1 eV per atom on average. Its competing phases and elements may have used one too. Put on one zero, their energies agreed within 0.13 meV per atom in nine of ten, but about one magnetic run in fifty ended in another state."}, "notes": ["A learned potential took the relaxation's first steps, and DFT finished it. No distortion of lower symmetry was looked for, except any that an order of spins or orbitals brings, so the crystal may be unstable against one.", "The hull is built from a list of measured and predicted phases of these elements, in the same method. Most of those were relaxed by a learned potential and then loosely by DFT, which in a few left the potential's cell as it was.", "The states at the Fermi level are averaged over about 0.1 eV.", "The formation energy is relative to hcp Er (taken without spin, though weak 5d moments would lower it by about 20 meV per atom), hcp Ru and diamond Si.", "Our list of phases has no other structure of this formula, so none was compared.", "Er is calculated as trivalent, with its 4f electrons held in the core, so their moment and levels are left out. Its PAW file is pslibrary's, regenerated with an added f projector that was set by agreement with VASP.", "Holding 4f in the core leaves false steps in formation energy from one lanthanide to the next. The energy above the hull mostly cancels these steps. A frozen 4f shell overstates the lanthanides' contraction. In our r²SCAN tests against measured cells, insulators' volumes were typically 2% too large with Pr or Nd and 1 to 2% too small with Dy to Tm, against 0.5% too large with Y, La or Lu."], "structure": {"cell": {"a": 4.151, "c": 9.453}, "sites": [["Er", "2a", 0, 0, 0], ["Ru", "4d", 0, 0.5, 0.25], ["Si", "4e", 0, 0, 0.3683]], "relaxed_in": "r²SCAN", "before_relaxation": {"source": "a calculated one from the Materials Project", "space_group": "I4/mmm", "cell": {"a": 4.154, "c": 9.46}, "sites": [["Er", "2a", 0, 0, 0], ["Ru", "4d", 0, 0.5, 0.25], ["Si", "4e", 0, 0, 0.3685]]}}, "values": {"formation_energy_eV_per_atom": -0.972, "energy_above_hull_meV_per_atom": 0, "band_gap_eV": 0.0, "states_at_fermi_level_per_eV_per_atom": 0.42, "unenhanced_sommerfeld_coefficient_mJ_per_K2_per_mol_of_atoms": 0.99, "density_g_per_cm3": 8.68, "volume_Å3_per_atom": 16.29, "magnetic_order_without_4f_moments": "none", "dimensions_of_bonding": 3, "is_polar": false, "nearest_neighbours_Å": {"Ru–Si": 2.36, "Er–Ru": 3.15}, "neighbours": {"Er": "8 Ru at 3.15 Å and 8 Si at 3.19 Å [2 more Si at 3.48 Å]", "Ru": "4 Si at 2.36 Å, 4 Ru at 2.94 Å and 4 Er at 3.15 Å", "Si": "4 Ru at 2.36 Å, 1 Si at 2.49 Å and 4 Er at 3.19 Å [1 more Er at 3.48 Å]"}, "lowest_mixture_of_other_formulas": [{"formula": "ErRuSi", "space_group": "Pnma", "share_of_atoms": 0.6, "formation_energy_eV_per_atom": -0.918, "structure_is_from": "the Materials Project"}, {"formula": "RuSi", "space_group": "P2_13", "share_of_atoms": 0.4, "formation_energy_eV_per_atom": -0.66, "structure_is_from": "the Materials Project"}], "energy_above_that_mixture_meV_per_atom": -158}, "measured": ["Measured: volume 15.91 Å³/atom (diffraction)."], "notes_on_the_results": {"notes": ["The relaxed crystal is itself among the listed phases, one from the Materials Project, and the Materials Project or the COD lists a sample in its space group.", "No lower state came from starting with parallel or opposed spins."]}, "run_times": {"relaxation_and_ground_state": ["The learned potential PET-OMat, first guess at the structure, which DFT may not use (5 atoms): 8 s on 4 vCPUs (AMD EPYC).", "Our DFT code, r²SCAN single point, 13 runs: from 5 s (5 atoms, 392 k-points, light settings) to 16 s (10 atoms, 216 k-points, spin-polarised, light settings) on 4 vCPUs (AMD EPYC), summing to 1.9 min.", "Our DFT code, r²SCAN relaxation, 2 runs (5 atoms): 10 s (1,152 k-points, 4 steps) and 11 s (512 k-points, 5 steps) on 4 vCPUs (AMD EPYC).", "Our DFT code, r²SCAN single point with band energies (5 atoms, 600 k-points, bands at 284 k-points): 14 s on 4 vCPUs (AMD EPYC).", "Together these used 11 vCPU-minutes."]}}